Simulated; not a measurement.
{"formula": "Mg3(BO3)2", "space_group": "Pnnm", "property": "point defect", "of": {"defect": "interstitial H"}, "method": {"name": "DD-RSH-CAM supercell at one k-point, with the atoms held where r²SCAN left them after a search in PBEsol, and corrected for its size", "program": "VASP 6.6.1, with our DFT code for the band gap and the permittivities, and pydefect 0.10.1 for the correction", "known_error": "Hydrogen's levels were 0.13 eV from measured ones on average in eight semiconductors, though in wide gaps it came out deep where a shallow state is also seen."}, "notes": ["Charges from +1 to −1 were calculated, in a supercell of 88 atoms whose images lie 10.0 Å apart. There, at one mean-value k-point, away from Γ, VASP relaxed eleven defect structures with PBEsol, and then, with r²SCAN, the best at each charge that the defect held. A relaxation stops, often at its first step in the second functional, once it is predicted to gain under 4 meV more in the first or 8 meV in the second, and that gain is counted. One that runs out of steps may have up to 50 meV left. The size correction (after Kumagai and Oba) uses a static permittivity of 7.0 to 7.4 by axis.", "Only its likeliest places were calculated, so a lower one may have been missed. Only the nearest neighbours are listed, so longer bonds may be left out.", "In our tests on nine oxides of Zn, Cd or main-group metals, DD-RSH-CAM's gap was always wider than the measured one, by 0.7 eV on average. So this gap may be too wide, and levels may lie nearer one edge or both than is given.", "The remaining notes are on the crystal's structure and ground state.", "The gap in r²SCAN is typically 20 to 30% too narrow, by our tests."], "structure": {"cell": {"a": 4.499, "b": 5.39, "c": 8.411}, "sites": [["Mg", "2a", 0, 0, 0], ["Mg", "4f", 0, 0.5, 0.1867], ["B", "4g", 0.4539, 0.2555, 0], ["O", "4g", 0.2508, 0.6793, 0], ["O", "8h", 0.2019, 0.7044, 0.3609]], "relaxed_in": "r²SCAN", "starting_structure": "a measured one from the Crystallography Open Database"}, "values": {"host_band_gap_eV": 9.7, "stable_charges": [1, -1], "transition_levels": [{"charges": "+1/-1", "above_valence_band_eV": 6.34, "below_conduction_band_eV": 3.36}]}, "ground_state": {"method": "r²SCAN", "program": "our DFT code", "energy_above_hull_meV_per_atom": 0, "magnetic_order": "none"}, "notes_on_the_results": {"notes": ["VASP then ran DD-RSH-CAM on three of the defect's structures and on the perfect cell, with the atoms held. Those are the states that were stable in r²SCAN or might become so, and the hybrid hasn't tested any other charge. The valence-band top is the perfect cell's highest level, moved by r²SCAN's step from its k-point to the true top, and the gap of 9.7 eV is DD-RSH-CAM's by our DFT code. DD-RSH-CAM's share of exact exchange falls from 100% at short range to 36% at long range, which is the inverse of the crystal's electronic permittivity, and is half way between at 0.3 Å.", "As the Fermi level rises through the gap, the defect's charge goes from +1 to −1. (+1/−1) lies 6.34 eV above the valence-band top and 3.36 eV below the conduction-band bottom. It takes more than one electron at once (negative U), and there the charge 0 lies 1.40 eV higher.", "Counting from the valence-band top, the study from r²SCAN's energies, in HSE06's gap of 7.3 eV, has (+1/−1) at 4.48 eV. That puts (+1/−1) 2.79 eV below HSE06's conduction-band bottom.", "At a charge of +1, it has 1 O at 1.00 Å. At a charge of −1, it has 2 B at 1.25 Å."]}, "run_times": {"this_property": ["Our DFT code, r²SCAN DFPT permittivity and Born charges with their ground state (22 atoms, 48 k-points, further k-points of its own for the field's response): 13 s on 16 vCPUs (AMD EPYC).", "Our DFT code, RPA@r²SCAN dielectric matrix at one q-point with its ground state (22 atoms, 4 k-points, 851 empty bands, 150 eV screening cutoff): 34 s on 16 vCPUs (AMD EPYC).", "Our DFT code, DD-RSH-CAM single point (22 atoms, 32 k-points): 39 s on 16 vCPUs (AMD EPYC).", "Our DFT code, DD-RSH-CAM's screened stand-in single point with band energies (22 atoms, 32 k-points, bands at 1 k-point): 47 s on 16 vCPUs (AMD EPYC).", "Our DFT code, r²SCAN single point (22 atoms, 48 k-points): 7 s on 4 vCPUs (AMD EPYC).", "Our DFT code, HSE06 single point with band energies (22 atoms, 32 k-points, bands at 1 k-point): 38 s on 16 vCPUs (AMD EPYC).", "Our DFT code, r²SCAN single point with band energies (22 atoms, 108 k-points, bands at 4 k-points): 11 s on 4 vCPUs (AMD EPYC).", "Our DFT code, r²SCAN DFPT Γ-point phonons, permittivity and Born charges with their ground state (22 atoms, 48 k-points, further k-points of its own for the field's response): 25 s on 16 vCPUs (AMD EPYC).", "pydefect, finite-size charge corrections, 13 runs: 2 to 3 s each on 4 vCPUs, summing to 35 s.", "Its runs, timed or not, include those on the perfect crystal, and the semilocal search for the defect's structures."]}}